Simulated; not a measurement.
{"formula": "In3Sn", "space_group": "Immm", "property": "optical response and colour of a metal", "method": {"name": "r²SCAN", "program": "dft", "known_error": "In our tests on 21 metals, its reflectance near 633 nm missed the measured one by 4 percentage points in the median, but by 19 to 28 in copper, TiN and AuAl₂, and in an earlier test by 38 in VN."}, "notes": ["The spectrum is that of independent particles, without local fields or spin–orbit coupling. The free electrons' damping isn't calculated, but taken as 0.1 eV. The transitions between bands are smeared by 0.1 eV, and their lifetimes, which would smooth peaks and dips, are left out.", "A reflectance is a flat surface's at normal incidence, and the colour is that of its mirror reflection in daylight. They and ε are means over polarisations. The film is free-standing and has that mean ε, and the sunlight is AM1.5G. The sphere is far smaller than the wavelength, and a value for a range is a mean over photon energy.", "The lowest plasmon is taken as the first energy at which ε₁ rises through zero with an ε₂ under 2, or under 5 if that zero is sharp. The strongest peak of energy loss can lie far higher. Over 8 eV ε₁ often grazes zero, so the plasmon can be many eV wide, and another zero could have counted. Its energy hasn't been tested against measurement.", "The remaining notes are on the crystal's structure and ground state.", "r²SCAN puts grey tin, the reference for Sn, about 0.1 eV per atom too far below white tin, the metal (against the real difference in Mehl et al., arXiv:2010.07168). So a metal's formation energy can be about 0.1 eV too high for each Sn atom, as our fit to measured intermetallics also finds, with a wide scatter. That changes its energy above the hull only where elemental Sn is a competing phase."], "caution": "The crystal's structure or ground state is in some doubt; see the notes after the results.", "structure": {"cell": {"a": 3.311, "b": 5.681, "c": 11.388}, "sites": [["In", "2a", 0, 0, 0], ["In", "4j", 0.5, 0, 0.2547], ["Sn", "2c", 0.5, 0.5, 0]], "relaxed_in": "r²SCAN", "starting_structure": "a calculated one from the Alexandria database"}, "values": {"unscreened_plasma_energy_of_free_electrons_eV": 9.33, "least_unscreened_plasma_energy_over_polarisations_eV": 8.05, "polarisation_of_plasmon_and_onset": "along a", "lowest_plasmon_eV": 11.51, "interband_onset_eV": null, "reflectance_percent": {"450 nm": 89, "550 nm": 88, "633 nm": 87, "650 nm": 87}, "permittivity_at_633_nm": {"ε1": -38, "ε2": 18}, "interband_ε2": {"0.5 eV": 161, "0.75 eV": 114, "1 eV": 58, "1.25 eV": 35, "1.5 eV": 22, "2 eV": 16, "3 eV": 4.6, "5 eV": 1.4}, "plasmonic_quality_−ε1/ε2_at_633_nm": 2.1, "colour_CIELAB": {"L*": 95, "a*": 0, "b*": -1, "C*": 1}, "sunlight_absorbed_by_an_opaque_piece_percent": 10, "daylight_through_a_10_nm_film_percent": 14, "width_of_hyperbolic_range_eV": 0.0, "absorption_of_a_small_sphere_in_water_um2_per_um3": {"400 to 700 nm": 4.0, "700 to 1350 nm": 0.94}, "mean_interband_ε2_from_800_to_2500_nm": 72}, "ground_state": {"method": "r²SCAN", "program": "dft", "energy_above_hull_meV_per_atom": 84, "magnetic_order": "none"}, "notes_on_the_results": {"notes": ["The free electrons' plasma energy is 9.33 eV (10.4 along a, 9.4 along b and 8.1 along c). The plasmon is given for light polarised along a, where the crystal conducts best. With the transitions between bands, the lowest plasmon lies at 11.51 eV, where that polarisation's ε₁ rises through zero and ε₂, with the free electrons' part, is 0.06.", "For light polarised along a, the ε₂ of the transitions between bands is already over 1 at 0.3 eV, the lowest energy that is looked at, so no onset is given. But it falls under 1 higher up. Counting only energies below 5 eV, it stays there longest from 4.06 eV, and that stretch lasts up to 20 eV, as far as is looked. A clear window, in which it stays under 1 just above the plasmon, is looked for only where the plasmon lies under 5 eV.", "At 633 nm, by axis, ε is −47 + 8.8i along a, −32 + 19i along b and −36 + 27i along c. Depending on the polarisation, it reflects 95% along a, 84% along b and 83% along c, a contrast of 12 points.", "The absorption of a small sphere of it in water has no strong, clear peak between 0.5 and 5 eV, but rises to 101 μm² per μm³ by 5 eV. The sphere's plasmon needs ε₁ near −3.5 and a small ε₂.", "The remaining notes are on the crystal's structure and ground state.", "The crystal's relaxation moved far from the starting structure.", "The crystal's relaxation began in space group Imm2 with 4 atoms in the primitive cell, and ended within 0.03 Å of the higher symmetry of space group Immm.", "Another structure of this formula, one from the Materials Project in space group C2/m, lies 7 meV per atom below the crystal."]}, "run_times": {"this_property": ["r²SCAN single point with independent-particle optics (4 atoms, 648 k-points, 324-point k-mesh for the optics, 59 bands, k·p interpolation between the k-points): 1.8 min on 4 vCPUs (Intel Xeon)."]}}